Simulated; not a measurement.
{"formula": "Ag6CuSe4", "space_group": "I-42m", "property": "electric field gradients and quadrupole couplings", "method": {"name": "r²SCAN", "program": "dft", "known_error": "In our tests on 74 crystals, 83 quadrupole couplings of various elements lay typically 10% from the measured ones, and within 25% four times in five, though small ones can be far off."}, "notes": ["The gradients are for atoms at rest. Vzz is the tensor's principal value of largest size. A coupling is the size of eQVzz/h, for the isotope's tabulated quadrupole moment Q (Stone, IAEA, INDC(NDS)-0833, 2021). A site's number counts its element's sites in the structure's order."], "caution": "Some of these results are doubtful; see the notes after them.", "structure": {"cell": {"a": 5.66, "c": 13.645}, "sites": [["Ag", "4c", 0, 0.5, 0], ["Ag", "8i", 0.2281, 0.2281, 0.3449], ["Cu", "2a", 0, 0, 0], ["Se", "8i", 0.2355, 0.2355, 0.1368]], "relaxed_in": "r²SCAN", "starting_structure": "a calculated one from the Alexandria database"}, "values": {"sites": {"Ag1": {"Vzz_1e21_V_per_m2": 3.29, "asymmetry": 0.68}, "Ag2": {"Vzz_1e21_V_per_m2": 1.31, "asymmetry": 0.46}, "Cu": {"Vzz_1e21_V_per_m2": -0.06, "asymmetry": 0.0, "Vzz_axis": "along c", "isotope": "63Cu", "quadrupole_coupling_size_MHz": 0.298, "highest_NQR_line_MHz": 0.149}, "Se": {"Vzz_1e21_V_per_m2": -9.62, "asymmetry": 0.21}}}, "ground_state": {"method": "r²SCAN", "program": "dft", "energy_above_hull_meV_per_atom": 57, "magnetic_order": "none"}, "notes_on_the_results": {"notes": ["At Cu, a coarser mesh of k-points changes the gradient by 57%.", "By Löwdin's projections, Cu's d orbitals hold 9.83 electrons, and dxy + dx²−y² − (dxz + dyz)/2 − dz² is +0.03, with z along the axis of Vzz. These counts move charge from anions to cations, so they compare only between sites with like neighbours, and to about 0.03 electron. A positive imbalance makes Vzz more positive, but uneven p orbitals, which aren't counted, often outweigh it.", "At Ag1, Ag2 and Se, a coarser mesh of k-points may change the gradient by up to a quarter, or by 0.04 × 10²¹ V/m² where it is small."]}, "run_times": {"this_property": ["r²SCAN single point with electric field gradients (11 atoms, 864 k-points): 17 s on 16 vCPUs (Intel Xeon).", "r²SCAN single point with electric field gradients (11 atoms, 392 k-points): 58 s on 4 vCPUs (Intel Xeon).", "r²SCAN single point (11 atoms, 392 k-points): 83 s on 4 vCPUs (Intel Xeon).", "Together these used 14 vCPU-minutes."]}}